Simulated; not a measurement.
{"formula": "Y3In2Al", "space_group": "Cmmm", "property": "relaxed structure and formation energy", "method": {"name": "r²SCAN", "program": "dft", "known_error": "On alloys and other crystals with few anions or none in our tests, it missed measured formation enthalpies by 0.05 eV per atom and volumes by 1.5% on average. Its competing phases and elements may have used any of our builds. Put on one zero, their energies agreed within 0.13 meV per atom in nine of ten, but about one magnetic run in fifty ended in another state."}, "notes": ["A learned potential took the relaxation's first steps, and DFT finished it. No distortion of lower symmetry was looked for, except any that an order of spins or orbitals brings, so the crystal may be unstable against one.", "The hull is built from a list of measured and predicted phases of these elements, in the same method. Most of those were relaxed by a learned potential and then loosely by DFT, which in a few left the potential's cell as it was.", "In our tests the cohesive energies of 22 transition metals missed by 0.4 eV per atom on average, and a compound carries its elements' errors in proportion.", "The states at the Fermi level are averaged over about 0.1 eV.", "A label such as Y1 counts that element's sites, in the structure's order.", "The formation energy is relative to hcp Y (ferromagnetic in r²SCAN, unlike the real metal; the moments lower that metal by about 40 meV per Y atom), tetragonal In and fcc Al."], "caution": "Some of these results are doubtful; see the notes after them.", "structure": {"cell": {"a": 5.269, "b": 15.778, "c": 3.677}, "sites": [["Y", "2a", 0, 0, 0], ["Y", "4i", 0, 0.3387, 0], ["In", "4j", 0, 0.1694, 0.5], ["Al", "2c", 0.5, 0, 0.5]], "relaxed_in": "r²SCAN", "before_relaxation": {"source": "a calculated one from the Alexandria database", "space_group": "Cmmm", "cell": {"a": 5.284, "b": 15.814, "c": 3.685}, "sites": [["Y", "2a", 0, 0, 0], ["Y", "4i", 0, 0.3394, 0], ["In", "4j", 0, 0.1696, 0.5], ["Al", "2c", 0.5, 0, 0.5]]}}, "values": {"formation_energy_eV_per_atom": -0.538, "energy_above_hull_meV_per_atom": 61, "cohesive_energy_eV_per_atom": 4.0, "band_gap_eV": 0.0, "states_at_fermi_level_per_eV_per_atom": 0.42, "unenhanced_sommerfeld_coefficient_mJ_per_K2_per_mol_of_atoms": 0.99, "density_g_per_cm3": 5.69, "volume_Å3_per_atom": 25.48, "magnetic_order": "none", "dimensions_of_bonding": 3, "is_polar": false, "nearest_neighbours_Å": {"Y–Al": 3.14, "Y–In": 3.22}, "neighbours": {"Y1": "4 Al at 3.21 Å, 4 In at 3.24 Å and 6 Y (4 at 3.66 and 2 at 3.68 Å)", "Y2": "2 Al at 3.14 Å, 6 In (4 at 3.22 and 2 at 3.24 Å) and 4 Y (2 at 3.66 and 2 at 3.68 Å)", "In": "8 Y (4 at 3.22 and 4 at 3.24 Å) and 4 In (2 at 3.66 and 2 at 3.68 Å)", "Al": "8 Y (4 at 3.14 and 4 at 3.21 Å)"}, "shortest_distances_of_other_pairs_Å": {"Al–Al": 3.68, "In–Al": 3.75}, "lowest_mixture_of_other_formulas": [{"formula": "Y3In2", "space_group": "I4/mcm", "share_of_atoms": 0.417, "formation_energy_eV_per_atom": -0.592, "structure_is_by_analogy": true}, {"formula": "YIn", "space_group": "Cmcm", "share_of_atoms": 0.333, "formation_energy_eV_per_atom": -0.621, "structure_is_by_analogy": true}, {"formula": "YAl2", "space_group": "Fd-3m", "share_of_atoms": 0.25, "formation_energy_eV_per_atom": -0.581, "structure_is_from": "the Materials Project"}], "energy_above_that_mixture_meV_per_atom": 61}, "notes_on_the_results": {"notes": ["The YIn in the mixture lies 17 meV per atom below a measured form, which is in space group Pm-3m (COD 1539397).", "Another structure of this formula, one from Alexandria in space group P4/mmm, lies 5 meV per atom below the crystal, which counts as a tie, and has nearly the same volume.", "No lower state came from starting with parallel spins."]}, "run_times": {"relaxation_and_ground_state": ["The learned potential PET-MAD, first guess at the structure, which DFT may not use (6 atoms): 16 s on 4 vCPUs (AMD EPYC).", "r²SCAN single point, 5 runs (6 atoms): from 9 s (288 k-points, light settings) to 21 s (288 k-points, spin-polarised, light settings) on 4 vCPUs (Intel Xeon), summing to 77 s.", "r²SCAN relaxation (6 atoms, 240 k-points, 4 steps): 21 s on 4 vCPUs (Intel Xeon).", "r²SCAN single point with band energies (6 atoms, 288 k-points, bands at 236 k-points): 9 s on 16 vCPUs (Intel Xeon).", "Together these used 10 vCPU-minutes."]}}